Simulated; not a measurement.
{"formula": "Sr2Bi2O5", "space_group": "Pnma", "property": "the gap in a hybrid that is tuned to an exact condition in this crystal", "method": {"name": "an optimally tuned hybrid, starting from the crystal as relaxed in r²SCAN", "program": "Our DFT code; Quantum ESPRESSO 7.5 and the patched development version 8.0dev_s227 for the tuning; Wannier90 4.0.3", "run_in": "an optimally tuned hybrid with spin–orbit coupling", "in_general": "It is a PBE-based variant of Wing et al.'s hybrid (arXiv:2012.03278). Exact exchange has a share 1/ε∞ at long range. At short range it is tuned until removing an electron from a valence Wannier function costs its level's depth. Elements beyond Ni bring spin–orbit coupling. On 16 simple solids' measured cells, ours missed measured gaps by 0.13 eV on average, 0.4 at worst, allowing for omitted zero-point motion. Quantum ESPRESSO gives the energies, Wannier90 the function, pydefect the images' term and our DFT code the bands. Our own scripts find the share and the function's level and spread, and take spin–orbit coupling and off-mesh edges from a simpler hybrid.", "caveats": ["With r²SCAN's permittivity in place of a hybrid's, this version's gaps lay 0.1 eV under the published method's on average in 16 solids, and 0.3 eV under at most.", "It has also been described in Cmcm. This is the ordered structure in its subgroup Pnma."]}, "notes": ["The crystal as relaxed in r²SCAN was calculated, with no atom moved, in a hybrid based on PBE whose share of exact exchange changes smoothly with the distance between electrons, from one value to another, and is half-way at 1.3 Å. That distance, set by a range parameter of 0.2 per bohr, is held fixed. Quantum ESPRESSO and Wannier90 tuned the share, and our DFT code gave the bands.", "The share at short range was tuned on a Wannier function of the topmost isolated valence bands (15 per formula unit), the one whose mean level was highest in a first trial. Its centre is at O, and its spread is 1.24 Å².", "None of the solids behind this hybrid's stated error has an element beyond Ba, so its error here may be larger."], "values": {"band_gap_by_the_optimally_tuned_hybrid_in_eV": 3.79, "excess_of_the_least_direct_gap_over_the_band_gap_by_the_optimally_tuned_hybrid_in_eV": 0.06, "tuned_share_of_exact_exchange_at_short_range_in_%": 23.8, "spread_of_the_Wannier_function_that_it's_tuned_on_in_Å²": 1.24}, "structure": {"cell": {"a": 14.389, "b": 6.184, "c": 7.671}, "sites": [["Sr", "4c", 0.0533, 0.25, 0.1233], ["Sr", "4c", 0.0661, 0.25, 0.6267], ["Bi", "4c", 0.3089, 0.25, 0.3691], ["Bi", "4c", 0.3162, 0.25, 0.8837], ["O", "4c", 0.2582, 0.25, 0.6283], ["O", "8d", 0.0863, 0.5102, 0.3674], ["O", "8d", 0.0928, 0.511, 0.8821]], "relaxed_in": "r²SCAN", "starting_structure": "a calculated one from the Materials Project"}, "notes_on_the_results": {"notes": ["At long range the share is 24.2%, the inverse of the electronic permittivity, which by perturbation theory in r²SCAN is 4.13, the mean of the principal values 3.80, 4.10 and 4.48.", "In exact theory, taking an electron out of the highest filled level costs just that level's depth. A solid's bands are too spread out to show whether a hybrid obeys this, so it is asked of the function. In a cell of 72 atoms, with 0.41 eV added for the hole's periodic images, taking the electron out cost 0.03 eV more than the depth at a share of 23%, and 0.25 eV less than the depth at a share of 30%. A straight line through those gives the tuned share, 23.8%. An error of a tenth in the images' term would move that by 1.0 points.", "Band gap in the tuned hybrid, with spin–orbit coupling: 3.79 eV, indirect, from Γ to a point near k = (0, 0.29, 0). At their nearest, the two edges' k-points lie 0.30 Å⁻¹ apart. The least direct gap is 3.85 eV, at a point near k = (0, 0.2, 0). Without the coupling the band gap is 3.83 eV. The change that the coupling makes was found on a coarser k-mesh. Here k is in the reciprocal axes of the conventional cell."]}, "run_times": {"this_calculation": ["Our DFT code, r²SCAN DFPT permittivity and Born charges with their ground state (36 atoms, 24 k-points, further k-points of its own for the field's response): 96 s on 16 vCPUs (AMD EPYC).", "pydefect, image-charge correction: 2 s on 4 vCPUs (Intel Xeon).", "Our DFT code, PBE-based global hybrid single point with band energies (36 atoms, 18 k-points, bands at 7 k-points): 6.5 min on 32 vCPUs (AMD EPYC).", "Our DFT code, PBE-based global hybrid single point with band energies (36 atoms, 8 k-points, bands at 5 k-points): 5.3 min on 16 vCPUs (Intel Xeon).", "Our DFT code, range-separated hybrid single point (36 atoms, 18 k-points): 1.9 min on 32 vCPUs (AMD EPYC).", "Our DFT code, range-separated hybrid single point (36 atoms, 8 k-points): 1.7 min on 16 vCPUs (AMD EPYC).", "Our DFT code, r²SCAN+SOC single point with band energies (36 atoms, 12 k-points, with a search for the band edges over many further k-points): 26 s on 16 vCPUs (AMD EPYC).", "Our DFT code, PBE-based global hybrid+SOC single point with band energies (36 atoms, 8 k-points, bands at 3 k-points): 5.5 h on 8 vCPUs (Intel Xeon)."]}}